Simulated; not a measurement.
{"material": "amorphous Si₀.₈P₀.₂O₂.₁ on 4H-SiC", "family": "amorphous insulators on GaN and silicon carbide", "design": {"channel": "4H-SiC", "host": "Si", "guest": "P", "share": 0.2, "nitrogen": 0}, "what": "one cell of amorphous Si₀.₈P₀.₂O₂.₁", "formula": "O84P8Si32", "method": "Quenched from the melt with the learned potential PET-MAD, which also gave the vibrations, and relaxed with its cell in r²SCAN (our DFT code). The gap with vibrations is from one snapshot, so its difference from the gap at rest is noisy. A gap is at Γ. It passes over one filled level for every 20 anions, and up to as many empty ones that are spread over fewer than ten atoms. The optical permittivity is from r²SCAN in VASP.", "check_against_measurements": {"summary": "Barriers for holes were compared with 18 photoemission values from three groups, mostly of simple oxides on GaN. A change of insulator within one group's values was 0.63 eV off, against 1.03 eV for predicting no change, but among the metal oxides alone it was hardly better than predicting no change. Barriers for electrons failed the same check (1.6 eV off, no better than no change), and oxynitrides, the interface's own dipole and the other properties are unchecked.", "properties": {"barrier for holes": {"bar": "missed, with an error in a change of 0.63 eV, where 0.5 was allowed and predicting no change gives 1.03", "least_change_taken_as_resolved": "0.65 eV"}}, "failed": {"barrier for electrons": "an error in a change of 1.63 eV, against a bar of 0.50 and 1.60 for predicting no change"}}, "known_limit": "Against 12 measured cases on GaN and SiC, ten of this method's conduction edges were within about 0.8 eV, as often high as low. MgO's was about 3 eV too low, and that of an oxide of Al and Ti 1.5 eV too high. So a change in the barrier for electrons between insulators was no better than predicting none.", "caveats": ["By our own rule, a cell is partly crystallised if its cations' strongest Bragg peak is over half a perfect crystal's. Glassy ones have 0.15 to 0.4 of it, and some lie between.", "The hybrid's gaps of these glasses can miss those of real films by about 2 eV either way. Silica's is 9.9 eV against a measured 8.9 (Afanas'ev and Stesmans, 2000), and MgO's barriers on GaN are 2.3 eV for holes and 0.1 for electrons, against a measured 1.2 and 2.8 (Supardan and colleagues, 2019)."], "quench_ps": 13.8, "partly_crystallised": false, "density_g_cm3": 2.327, "optical_permittivity_zz": 2.197, "gap_ev": {"r2scan": 4.986, "hse06": 6.115, "dielectric_dependent_pbe0": 8.998, "dielectric_dependent_pbe0_with_vibrations": 8.837}, "cations": {"P": {"anions_around": 4.0, "median_bond_angstrom": 1.537}, "Si": {"anions_around": 4.031, "median_bond_angstrom": 1.621}}, "largest_force_left_ev_angstrom": 0.054, "structure_from_learned_potential": {"lattice_angstrom": [[12.102, 0.0, 0.0], [0.0, 12.102, 0.0], [0.0, 0.0, 12.102]], "sites_fractional": [["O", 0.7212, 0.6774, 0.0951], ["O", 0.2109, 0.5684, 0.5102], ["O", 0.7327, 0.9933, 0.1318], ["O", 0.7564, 0.5738, 0.9099], ["Si", 0.7697, 0.6912, 0.9724], ["O", 0.8903, 0.3486, 0.2204], ["O", 0.9948, 0.2319, 0.8366], ["Si", 0.6226, 0.1759, 0.5908], ["Si", 0.1578, 0.8297, 0.3226], ["O", 0.262, 0.9101, 0.7208], ["O", 0.9366, 0.2393, 0.4089], ["O", 0.6414, 0.6715, 0.6535], ["Si", 0.6001, 0.2801, 0.3626], ["P", 0.4363, 0.4184, 0.6362], ["O", 0.5903, 0.6129, 0.2557], ["Si", 0.6474, 0.9028, 0.8551], ["O", 0.0524, 0.6509, 0.1435], ["O", 0.4072, 0.4753, 0.2169], ["O", 0.8909, 0.9845, 0.5791], ["Si", 0.0559, 0.1936, 0.7224], ["O", 0.5787, 0.4061, 0.3216], ["O", 0.7128, 0.7974, 0.9104], ["O", 0.5154, 0.8985, 0.8747], ["Si", 0.7639, 0.1169, 0.8704], ["O", 0.3976, 0.4592, 0.0103], ["O", 0.3521, 0.8649, 0.4816], ["P", 0.8383, 0.0543, 0.0967], ["O", 0.2649, 0.7186, 0.6482], ["O", 0.5537, 0.998, 0.2676], ["O", 0.3828, 0.058, 0.3958], ["O", 0.5375, 0.4277, 0.7115], ["Si", 0.7728, 0.6671, 0.6255], ["Si", 0.5148, 0.7146, 0.6391], ["O", 0.3648, 0.0878, 0.1842], ["O", 0.0457, 0.2162, 0.1467], ["O", 0.8078, 0.6358, 0.2941], ["P", 0.304, 0.9703, 0.4505], ["Si", 0.2817, 0.0548, 0.0852], ["O", 0.2965, 0.3024, 0.8777], ["O", 0.1612, 0.2755, 0.7064], ["Si", 0.5314, 0.4704, 0.9798], ["O", 0.4574, 0.7105, 0.7613], ["Si", 0.3122, 0.6059, 0.5893], ["O", 0.8422, 0.597, 0.7162], ["O", 0.7384, 0.4127, 0.7618], ["O", 0.2529, 0.5623, 0.1154], ["Si", 0.8593, 0.105, 0.6314], ["O", 0.1048, 0.6311, 0.9486], ["Si", 0.4538, 0.087, 0.284], ["O", 0.6003, 0.2314, 0.7089], ["Si", 0.4499, 0.8825, 0.9892], ["O", 0.2117, 0.9484, 0.3599], ["Si", 0.2868, 0.2551, 0.7518], ["Si", 0.7025, 0.6843, 0.2275], ["O", 0.7816, 0.6152, 0.505], ["O", 0.7185, 0.2391, 0.8733], ["O", 0.7089, 0.9149, 0.5138], ["O", 0.3516, 0.9707, 0.0073], ["O", 0.1664, 0.7615, 0.8157], ["Si", 0.0266, 0.709, 0.0255], ["Si", 0.8501, 0.315, 0.3534], ["O", 0.4462, 0.4278, 0.5158], ["O", 0.3453, 0.5079, 0.677], ["O", 0.9391, 0.9858, 0.1262], ["O", 0.1096, 0.3552, 0.9654], ["Si", 0.6358, 0.3313, 0.7935], ["O", 0.2665, 0.3532, 0.1083], ["O", 0.0655, 0.8366, 0.0326], ["O", 0.9864, 0.5848, 0.4349], ["O", 0.1286, 0.7464, 0.4203], ["O", 0.5208, 0.8411, 0.5998], ["O", 0.6751, 0.8153, 0.2487], ["O", 0.3996, 0.7594, 0.9766], ["Si", 0.8551, 0.5702, 0.4046], ["Si", 0.1723, 0.6332, 0.2005], ["Si", 0.6247, 0.9211, 0.1861], ["O", 0.1086, 0.0689, 0.722], ["O", 0.5884, 0.4647, 0.1011], ["O", 0.7535, 0.1571, 0.5715], ["O", 0.5119, 0.2056, 0.2921], ["O", 0.3769, 0.3073, 0.6715], ["O", 0.5219, 0.59, 0.9218], ["O", 0.2277, 0.7524, 0.2317], ["P", 0.331, 0.4622, 0.1165], ["Si", 0.0599, 0.9244, 0.1331], ["O", 0.312, 0.1224, 0.7428], ["Si", 0.6139, 0.9329, 0.6082], ["Si", 0.2316, 0.0353, 0.6811], ["O", 0.6736, 0.9118, 0.726], ["O", 0.5773, 0.2492, 0.4903], ["O", 0.1319, 0.5587, 0.7543], ["O", 0.2385, 0.1617, 0.0188], ["O", 0.9619, 0.1898, 0.6294], ["O", 0.8403, 0.1655, 0.1584], ["O", 0.9312, 0.4464, 0.8585], ["O", 0.2966, 0.6101, 0.8751], ["O", 0.5681, 0.3698, 0.9062], ["O", 0.8296, 0.0821, 0.7608], ["O", 0.0867, 0.835, 0.632], ["O", 0.8276, 0.4412, 0.3949], ["Si", 0.2235, 0.29, 0.9901], ["P", 0.1735, 0.6315, 0.8401], ["P", 0.8352, 0.8798, 0.5267], ["O", 0.8837, 0.8426, 0.4233], ["Si", 0.8187, 0.5053, 0.8108], ["O", 0.8307, 0.7901, 0.6221], ["O", 0.5425, 0.8871, 0.0869], ["O", 0.7275, 0.2577, 0.335], ["O", 0.1568, 0.5589, 0.308], ["O", 0.0513, 0.8682, 0.2523], ["O", 0.5629, 0.0548, 0.5929], ["O", 0.9058, 0.311, 0.0225], ["Si", 0.1164, 0.6126, 0.4259], ["P", 0.1862, 0.8075, 0.6929], ["O", 0.1691, 0.9975, 0.1268], ["O", 0.2473, 0.0397, 0.5453], ["P", 0.9349, 0.2632, 0.1394], ["Si", 0.4203, 0.6678, 0.8802], ["Si", 0.5472, 0.4901, 0.227], ["Si", 0.9857, 0.339, 0.9158], ["O", 0.9019, 0.711, 0.9843], ["O", 0.8513, 0.0841, 0.9749], ["O", 0.6758, 0.0226, 0.9051], ["O", 0.4344, 0.6511, 0.5525]]}, "structure_after_r2scan": {"lattice_angstrom": [[11.888, 0.248, -0.089], [0.248, 12.093, 0.038], [-0.089, 0.038, 12.367]], "sites_fractional": [["O", 0.7257, 0.6688, 0.0897], ["O", 0.2163, 0.5692, 0.508], ["O", 0.7254, 0.9944, 0.1239], ["O", 0.7628, 0.5863, 0.8986], ["Si", 0.7712, 0.6961, 0.9707], ["O", 0.8795, 0.3455, 0.2182], ["O", 0.9938, 0.226, 0.8429], ["Si", 0.62, 0.1767, 0.5916], ["Si", 0.1547, 0.8316, 0.3267], ["O", 0.2694, 0.9068, 0.72], ["O", 0.9509, 0.2351, 0.4028], ["O", 0.6478, 0.6716, 0.6505], ["Si", 0.6017, 0.2747, 0.3645], ["P", 0.4298, 0.4181, 0.6437], ["O", 0.595, 0.6068, 0.2462], ["Si", 0.6412, 0.9099, 0.8549], ["O", 0.0534, 0.6574, 0.1431], ["O", 0.4111, 0.4735, 0.2109], ["O", 0.8946, 0.9795, 0.5826], ["Si", 0.0538, 0.1917, 0.7289], ["O", 0.5794, 0.4009, 0.3191], ["O", 0.7068, 0.8057, 0.9173], ["O", 0.5073, 0.91, 0.875], ["Si", 0.7649, 0.1164, 0.8648], ["O", 0.3975, 0.4618, 0.0083], ["O", 0.3516, 0.8573, 0.4781], ["P", 0.8299, 0.0566, 0.0918], ["O", 0.2622, 0.7167, 0.6493], ["O", 0.555, 0.9915, 0.2668], ["O", 0.383, 0.05, 0.3955], ["O", 0.5334, 0.4282, 0.717], ["Si", 0.7795, 0.6637, 0.6181], ["Si", 0.5178, 0.7165, 0.6418], ["O", 0.3638, 0.0873, 0.1882], ["O", 0.0341, 0.2069, 0.1429], ["O", 0.813, 0.6293, 0.2902], ["P", 0.3031, 0.9667, 0.4513], ["Si", 0.2778, 0.0558, 0.0924], ["O", 0.2979, 0.2958, 0.8819], ["O", 0.1567, 0.2748, 0.7149], ["Si", 0.534, 0.4662, 0.9801], ["O", 0.4652, 0.7119, 0.7632], ["Si", 0.3148, 0.6068, 0.589], ["O", 0.8506, 0.5896, 0.7064], ["O", 0.7345, 0.42, 0.7624], ["O", 0.2533, 0.5674, 0.1155], ["Si", 0.8611, 0.0997, 0.6346], ["O", 0.1113, 0.6432, 0.9506], ["Si", 0.4534, 0.083, 0.2875], ["O", 0.6023, 0.2353, 0.7061], ["Si", 0.4469, 0.8853, 0.9877], ["O", 0.204, 0.9501, 0.3669], ["Si", 0.2861, 0.252, 0.7575], ["Si", 0.707, 0.6775, 0.2191], ["O", 0.7839, 0.6154, 0.4985], ["O", 0.7271, 0.2425, 0.8641], ["O", 0.7076, 0.9159, 0.5206], ["O", 0.3435, 0.9706, 0.0125], ["O", 0.1604, 0.7676, 0.8099], ["Si", 0.0297, 0.7182, 0.0274], ["Si", 0.8559, 0.3085, 0.3535], ["O", 0.4382, 0.4265, 0.5258], ["O", 0.3413, 0.5118, 0.682], ["O", 0.9333, 0.99, 0.1294], ["O", 0.1056, 0.3543, 0.9683], ["Si", 0.6351, 0.3354, 0.7902], ["O", 0.2688, 0.3569, 0.1049], ["O", 0.0681, 0.8442, 0.0381], ["O", 0.9904, 0.5773, 0.4325], ["O", 0.1239, 0.7456, 0.4189], ["O", 0.5179, 0.8439, 0.6036], ["O", 0.6802, 0.8097, 0.2384], ["O", 0.4033, 0.7618, 0.9721], ["Si", 0.8573, 0.5636, 0.4015], ["Si", 0.1745, 0.6382, 0.203], ["Si", 0.6246, 0.9184, 0.181], ["O", 0.1133, 0.0675, 0.725], ["O", 0.593, 0.4544, 0.0994], ["O", 0.7525, 0.1513, 0.5728], ["O", 0.5124, 0.1994, 0.2979], ["O", 0.373, 0.3091, 0.6802], ["O", 0.5267, 0.5872, 0.9244], ["O", 0.2292, 0.7548, 0.2378], ["P", 0.3324, 0.4645, 0.1128], ["Si", 0.0583, 0.9292, 0.1383], ["O", 0.3177, 0.12, 0.7417], ["Si", 0.6113, 0.9339, 0.6126], ["Si", 0.2378, 0.0337, 0.6809], ["O", 0.6713, 0.9088, 0.7292], ["O", 0.5751, 0.2493, 0.4897], ["O", 0.127, 0.5629, 0.7626], ["O", 0.2349, 0.1635, 0.0253], ["O", 0.9582, 0.189, 0.6365], ["O", 0.8222, 0.1707, 0.1464], ["O", 0.9313, 0.4437, 0.8559], ["O", 0.3004, 0.6165, 0.8709], ["O", 0.5688, 0.3664, 0.9052], ["O", 0.8331, 0.0734, 0.761], ["O", 0.0894, 0.8487, 0.6265], ["O", 0.8289, 0.4361, 0.3941], ["Si", 0.2243, 0.2905, 0.9918], ["P", 0.1729, 0.6385, 0.8407], ["P", 0.8374, 0.8789, 0.5284], ["O", 0.8829, 0.8454, 0.4246], ["Si", 0.8198, 0.5085, 0.805], ["O", 0.8381, 0.7849, 0.618], ["O", 0.5412, 0.8876, 0.0837], ["O", 0.7319, 0.2498, 0.3417], ["O", 0.1625, 0.5614, 0.3068], ["O", 0.0472, 0.8716, 0.254], ["O", 0.5585, 0.0581, 0.5979], ["O", 0.8976, 0.3161, 0.0213], ["Si", 0.119, 0.6113, 0.4227], ["P", 0.1867, 0.8119, 0.6911], ["O", 0.1663, 0.0019, 0.1364], ["O", 0.2534, 0.0376, 0.548], ["P", 0.9229, 0.2623, 0.1358], ["Si", 0.4253, 0.67, 0.8786], ["Si", 0.553, 0.4841, 0.2221], ["Si", 0.9811, 0.3354, 0.918], ["O", 0.9031, 0.7221, 0.9848], ["O", 0.848, 0.0797, 0.9721], ["O", 0.6684, 0.032, 0.8959], ["O", 0.4386, 0.6502, 0.5586]]}, "run_times": ["r²SCAN and HSE06 on the channel's crystal in our DFT code (8 atoms): 8 s on 16 vCPUs (Intel Xeon).", "melt, quench and vibrations of the glass with PET-MAD, 6 runs (124 atoms): 1,257 to 6,115 s each on 4 vCPUs (AMD EPYC, Intel Xeon).", "r²SCAN relaxation of the glass in our DFT code, 6 runs (124 atoms): 129 to 330 s each on 16 vCPUs (AMD EPYC, Intel Xeon).", "levels of the glass in our DFT code, once with HSE06 and twice with dielectric-dependent PBE0, 6 runs (124 atoms): 301 to 378 s each on 16 vCPUs (AMD EPYC).", "melt and quench of the insulator on the channel with PET-MAD, 10 runs (273 atoms): 1,399 to 3,862 s each on 16 vCPUs (AMD EPYC, Intel Xeon).", "r²SCAN relaxation of the stack in our DFT code, 10 runs (369 atoms): 152 to 382 s each on 16 vCPUs (AMD EPYC, Intel Xeon)."]}